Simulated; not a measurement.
{"subject": "Diffusion of one Mo adatom on Ta(110) with Cr in a quarter of its top layer", "series": ["Adatoms on Ta(110) with Cr in a quarter of its top layer, in which the adatom changes", "Mo adatoms on Ta(110), with a solute in a quarter of its top layer, in which the solute changes"], "substrate": "The cell has Cr₄Ta₆₀ and one adatom, in 11.37 × 11.37 Å at 109°, and is 22.4 Å high. It was cut from the bcc crystal (a = 3.281 Å in PBEsol), with close-packed rows along x, and its lowest 32 atoms are held. The added element's arrangement is a chosen model, p(2×2), and wasn't compared with others, such as mixed, clustered or misfitted ones. The clean slab was relaxed in each semilocal method, also from one random shake, which found nothing lower by over 0.02 eV. No other reconstruction was tried, whatever the real face does.", "method": {"PBEsol": "Plane-wave PAW in the DFT code, with a cutoff of 420 eV (the middle of a smooth one), 3 × 3 k-points centred on Γ, Gaussian smearing of 0.15 eV extrapolated to zero, and a dipole correction. Spin is collinear, with a free moment. Each site and saddle is converged to 0.03 eV/Å on DFT's own forces, and each saddle's DFT curvature along its path is negative or nearly zero, unless a doubt says otherwise. Forces had an SCF tolerance of 1e-6 eV an atom, which is looser than the default. Each energy had the default, and the program's search for lower electronic states. In a magnetic slab that search keeps the order of the slab's moments.", "r²SCAN+rVV10": "Converged in the same way at its own lattice constant (+0.4%), with a cutoff of 510 eV. Its points began at PBEsol's, and it had no search of its own for other sites or paths.", "RPBE": "Converged in the same way at its own lattice constant (+1.8%), with a cutoff of 420 eV. Its points began at PBEsol's, and it had no search of its own for other sites or paths.", "search": "The learned potential PET-OMat-S v1.0.0 and then PET-OMAD-S v1.0.0, corrected to this case's 51 PBEsol points, proposed the structures. From 13 unlike places it found 3 sites and traced 6 paths between sites, and 6 exchanges with one surface atom, of which DFT followed the lowest if it came within about 0.6 eV of the hops. Every energy here is DFT's, but which sites a saddle joins, and the stability of each point in other directions, rest on that corrected potential.", "left_out": "The energies have no zero-point or thermal part, and no spin–orbit coupling. The cell is neutral, and the surface has no defects but those named."}, "known_errors": ["No measurement on a strained, capped, alloyed or partly covered metal was compared. Against 87 measured barriers on flat faces, mostly of metals, r²SCAN+rVV10's median error is 26% (0.08 eV), more often too high than too low, which misses our mark of 20%. Between cases that share an adatom or a substrate and differ by over 0.1 eV, it has the right order in 169 of 186 pairs, with a mean error of 47% of the mean difference. The measurements have errors too, and those of different laboratories sometimes differ severalfold. On the 67 that all three have, the median errors are 25% in r²SCAN+rVV10, 26% in PBEsol and 19% in RPBE.", "Against 26 measured adsorption energies of metal atoms, nearly all on metals, r²SCAN+rVV10's median error is 26% (0.53 eV; always guessing the measured median gives 15%), and it binds too strongly in 21. That misses our mark of 10%.", "A harder search from other starts, begun on another potential, was made for 24 random cases of this sort. It changed none of 31 barriers by over 0.03 eV, and 2 more had a value in only one of the searches. Rearranged structures are only met by chance, and it met one over 0.1 eV below the usual search's lowest in 1 of those cases. In one its lowest site was 1.6 eV (20%) higher.", "In 15 random cases on flat metals, two more layers with a finer k-mesh and more vacuum changed barriers by a mean of 0.01 eV (2% of their mean size) and at most 0.03 eV, and adsorption energies by a mean of 0.04 eV (1% or less of their mean size) and at most 0.14 eV. In 1 case the larger cell gave no barrier. In one more the two cells' lowest sites were unlike structures, 2.8 eV apart.", "In 11 random cases on flat metals, a wider cell changed barriers by a mean of 0.01 eV (3% of their mean size) and at most 0.07 eV, and adsorption energies by a mean of 0.04 eV (1% of their mean size) and at most 0.11 eV. In one more the two cells' lowest sites were unlike structures, 1.1 eV apart."], "meanings": "An adsorption energy is from the clean slab and the free atom, and is negative where the atom binds. A barrier for hopping is the highest saddle on the lowest route that was found from the adatom's lowest site to a copy of it, less that site's energy. A structure counts as rearranged, and not as a site, if an atom of the slab has left its place, or if the adatom lies over 2 Å below where it would touch the slab from above (by covalent radii). In an exchange the adatom takes a surface atom's place, and that atom becomes the adatom. Its barrier also counts from the lowest site.", "energies_eV": {"barrier for hopping, in the easiest direction": {"PBEsol": 1.704, "r²SCAN+rVV10": 1.423, "RPBE": 1.47}, "barrier for exchange with a surface atom": {"PBEsol": 0.644, "r²SCAN+rVV10": 1.153, "RPBE": 0.928}, "adsorption energy": {"PBEsol": -6.493, "r²SCAN+rVV10": -5.068, "RPBE": -5.129}}, "agreement_between_methods": ["The barrier for hopping spans 0.281 eV among these 3 methods, or 18% of their mean size.", "The adsorption energy spans 1.425 eV among these 3 methods, or 26% of their mean size.", "Of the easiest hop and exchange, exchange is lower in PBEsol, r²SCAN+rVV10 and RPBE.", "They agree on the sign of each energy that more than one of them gives."], "rates_per_second": {"about": "At 25, 100, 250 and 400 °C, for crossing one copy of that saddle from the site that its barrier counts from, by transition-state theory with no tunnelling or recrossing. Every method takes PBEsol's prefactors, which treat the adatom alone, on a held slab, as a quantum harmonic oscillator. The prefactors haven't been checked against measurements, and an error of 0.1 eV in a barrier changes a rate 49-fold at 25 °C and 5.6-fold at 400 °C.", "hopping, in the easiest direction": {"prefactor": "2.4e12, 2.4e12, 2.4e12, 2.4e12 (from vibrations of 2.5, 3.4 and 6.8 THz at the site, and 3.8 and 6.6 THz across the saddle)", "PBEsol": "3.8e-17, 2.3e-11, 9.1e-5, 4.2e-1", "r²SCAN+rVV10": "2.1e-12, 1.4e-7, 4.7e-2, 5.3e1", "RPBE": "3.4e-13, 3.3e-8, 1.6e-2, 2.3e1", "fastest_over_slowest": "5.6e4, 6.2e3, 5.1e2, 1.3e2"}, "exchange with a surface atom": {"prefactor": "2.4e12, 2.4e12, 2.4e12, 2.4e12 (assumed to be that for hopping in the easiest direction, so these rates may be tenfold off or more)", "PBEsol": "3.1e1, 4.8e3, 1.5e6, 3.6e7", "r²SCAN+rVV10": "7.7e-8, 6.4e-4, 1.9e1, 5.5e3", "RPBE": "4.9e-4, 7.0e-1, 2.7e3, 2.7e5", "fastest_over_slowest": "4.0e8, 7.5e6, 8.0e4, 6.5e3"}}, "routes_in_PBEsol": {"barrier for hopping, in the easiest direction": "Routes of this height span the whole plane. On the corrected potential one of them has 3 moves, of 2.3, 3.3 and 0.3 Å, and advances by (-1.9, 5.3) Å.", "barrier for exchange with a surface atom": "On the corrected potential the Ta atom that is pushed out ends 4.3 Å from where the adatom was."}, "sites_and_saddles_in_PBEsol": {"lowest site": {"place": "0.4 Å from a long bridge (the lattice's own site)", "nearest_neighbours_A": "1 Cr at 2.14, 1 Ta at 2.56, 2 Ta at 2.77", "height_over_the_clean_slab's_outermost_atom_A": 1.5, "most_displaced_atom_of_the_slab": "Ta, by 0.13 Å", "adatom's_Bader_charge_e": -0.4, "adatom's_Hirshfeld_moment_muB": 0.02, "cell's_moment_muB": 2.43, "change_in_the_work_function_eV": -0.25, "atoms_around_the_adatom_A": "Mo 0.00 0.00 0.00; Cr 0.69 0.97 -1.78; Ta -1.18 -1.67 -1.53; Ta -2.14 1.01 -1.44; Ta 1.66 -1.68 -1.44; Ta -0.24 -0.35 -3.78; Ta -0.26 3.67 -1.50; Ta 3.54 0.98 -1.50"}, "saddle of the hop": {"energy_over_the_lowest_site_eV": 1.704, "place": "a short bridge", "nearest_neighbours_A": "1 Ta at 2.37, 1 Ta at 2.38", "height_over_the_clean_slab's_outermost_atom_A": 1.78, "most_displaced_atom_of_the_slab": "Cr, by 0.22 Å", "adatom's_Bader_charge_e": -0.33, "adatom's_Hirshfeld_moment_muB": 0.23, "cell's_moment_muB": 1.59, "change_in_the_work_function_eV": -0.3, "adatom's_rough_share_of_the_motion_along_the_path": 0.91, "atoms_around_the_adatom_A": "Mo 0.00 0.00 0.00; Ta 0.57 -1.40 -1.83; Ta -0.42 1.44 -1.85; Ta -2.24 -1.18 -1.71; Cr 2.37 1.20 -1.92; Ta 3.41 -1.34 -1.77; Cr -3.31 1.39 -2.01"}, "saddle of the exchange": {"energy_over_the_lowest_site_eV": 0.644, "nearest_neighbours_A": "1 Cr at 2.21, 1 Ta at 2.45, 1 Ta at 2.65, 1 Ta at 2.76, 1 Ta at 2.79", "height_over_the_clean_slab's_outermost_atom_A": 0.19, "most_displaced_atom_of_the_slab": "Ta, by 1.38 Å, with its neighbours 1 Cr at 2.22, 1 Mo at 2.45, 1 Ta at 2.81 Å", "adatom's_Bader_charge_e": -0.56, "adatom's_Hirshfeld_moment_muB": 0.0, "cell's_moment_muB": 0.39, "change_in_the_work_function_eV": -0.04, "adatom's_rough_share_of_the_motion_along_the_path": 0.45, "atoms_around_the_adatom_A": "Mo 0.00 0.00 0.00; Cr -0.34 2.13 -0.45; Ta 1.04 -2.18 0.40; Ta -2.35 -1.21 -0.12; Ta 1.46 0.32 -2.32; Ta -1.37 0.33 -2.40; Ta 2.46 1.75 -0.18; Ta -0.36 -2.34 -2.22; Ta -3.06 1.58 -0.20; Ta 3.50 -0.94 -0.17; Ta 0.57 3.05 -2.46; Ta -1.38 -3.85 -0.15; Ta 2.45 -2.38 -2.35"}, "end of the exchange": {"nearest_neighbours_A": "1 Ta at 2.59, 1 Ta at 2.67, 1 Ta at 2.70, 1 Ta at 2.80, 1 Ta at 2.81", "height_over_the_clean_slab's_outermost_atom_A": -0.07, "most_displaced_atom_of_the_slab": "Ta, by 2.55 Å, with its neighbours 1 Cr at 2.20, 1 Mo at 2.59, 1 Ta at 2.78 Å", "place": "in the place of the atom that it pushed out", "adatom's_Bader_charge_e": -0.43, "adatom's_Hirshfeld_moment_muB": 0.0, "cell's_moment_muB": 0.69, "change_in_the_work_function_eV": -0.37, "atoms_around_the_adatom_A": "Mo 0.00 0.00 0.00; Ta 1.16 -1.65 1.62; Ta 0.94 1.31 -2.14; Ta -0.96 -1.35 -2.14; Ta 2.80 -0.04 0.06; Ta -2.81 0.00 0.07; Cr -1.02 2.70 -0.17; Cr 0.88 -2.79 -0.24; Ta -1.91 1.36 -2.11; Ta 1.89 -1.38 -2.20; Ta -1.82 -2.69 0.09; Ta 1.86 2.68 0.06"}, "other site 1": {"energy_over_the_lowest_site_eV": 0.063, "place": "0.3 Å from a long bridge (the lattice's own site)", "nearest_neighbours_A": "1 Cr at 2.19, 1 Ta at 2.55, 2 Ta at 2.61", "height_over_the_clean_slab's_outermost_atom_A": 1.19, "most_displaced_atom_of_the_slab": "Ta, by 0.33 Å", "adatom's_Bader_charge_e": -0.51, "adatom's_Hirshfeld_moment_muB": 0.01, "cell's_moment_muB": 1.34, "change_in_the_work_function_eV": -0.19, "atoms_around_the_adatom_A": "Mo 0.00 0.00 0.00; Cr 0.95 1.34 -1.45; Ta -1.32 -1.87 -1.13; Ta 1.67 -1.64 -1.16; Ta -2.10 1.03 -1.16; Ta -0.18 -0.25 -3.20; Ta -0.21 3.85 -1.18; Ta 3.70 1.09 -1.18"}}, "clean_surface": {"work_function_eV": {"PBEsol": 4.66, "r²SCAN+rVV10": 4.66, "RPBE": 4.42}, "top_layer's_d_band_centre_from_the_Fermi_level_eV": {"PBEsol": {"Cr": 0.36, "Ta": 1.11}}, "largest_Hirshfeld_moment_of_an_atom_muB": {"PBEsol": 0.61, "r²SCAN+rVV10": 3.24, "RPBE": 2.44}}, "free_atom": {"moment_muB": {"PBEsol": 6.0, "r²SCAN+rVV10": 6.0, "RPBE": 6.0}}, "run_times": ["r²SCAN+rVV10 relaxation of a bulk metal in the DFT code (1 atoms): 12 s on 8 vCPUs (AMD EPYC).", "r²SCAN+rVV10 relaxation of a clean slab (64 atoms): 1,547 s on 16 vCPUs (AMD EPYC).", "PBEsol relaxation of a bulk metal in the DFT code (1 atoms): 8 s on 8 vCPUs (AMD EPYC).", "PBEsol relaxation of a clean slab, 2 runs (64 atoms): 512 to 2,498 s each on 16 vCPUs (AMD EPYC, Intel Xeon).", "search for sites and paths on the learned potential PET-OMat-S v1.0.0 (65 atoms): 382 s on 8 vCPUs (AMD EPYC).", "PBEsol single points that steer the search in the DFT code, 10 runs (65 atoms): 398 to 2,486 s each on 16 vCPUs (AMD EPYC, Intel Xeon, Intel Xeon 6975P-C).", "search for sites and paths on the learned potential PET-OMAD-S v1.0.0, corrected to the DFT points so far, 5 runs (65 atoms): 282 to 468 s each on 8 vCPUs (AMD EPYC, Intel Xeon).", "PBEsol points that settle a minimum, and its search for lower states, in the DFT code, 3 runs (65 atoms): 1,033 to 3,479 s each on 16 vCPUs (AMD EPYC, Intel Xeon).", "PBEsol points that settle a saddle, and its search for lower states, in the DFT code, 3 runs (65 atoms): 2,014 to 5,432 s each on 16 vCPUs (AMD EPYC, AMD EPYC 9755, Intel Xeon).", "PBEsol single point of a clean slab, with the search for lower states, in the DFT code (64 atoms): 2,386 s on 16 vCPUs (AMD EPYC).", "PBEsol states of a free atom in the DFT code (1 atoms): 10 s on 8 vCPUs (AMD EPYC).", "PBEsol single points for the adatom's vibrations in the DFT code, 2 runs (65 atoms): 877 to 987 s each on 16 vCPUs (Intel Xeon, Intel Xeon 6975P-C).", "r²SCAN+rVV10 single point of a clean slab, with the search for lower states, in the DFT code (64 atoms): 1,610 s on 16 vCPUs (AMD EPYC).", "r²SCAN+rVV10 states of a free atom in the DFT code (1 atoms): 32 s on 8 vCPUs (AMD EPYC).", "r²SCAN+rVV10 points that settle a minimum, and its search for lower states, in the DFT code (65 atoms): 3,099 s on 16 vCPUs (AMD EPYC).", "r²SCAN+rVV10 points that settle a saddle, and its search for lower states, in the DFT code, 2 runs (65 atoms): 4,389 to 6,218 s each on 16 vCPUs (AMD EPYC, Intel Xeon 6975P-C).", "r²SCAN+rVV10 points that settle a minimum, and its search for lower states, in the DFT code (65 atoms): 172 s on one H100.", "RPBE relaxation of a bulk metal in the DFT code (1 atoms): 9 s on 8 vCPUs (AMD EPYC).", "RPBE relaxation of a clean slab, 2 runs (64 atoms): 174 to 3,041 s each on 16 vCPUs (AMD EPYC, Intel Xeon 6975P-C).", "RPBE single point of a clean slab, with the search for lower states, in the DFT code (64 atoms): 2,394 s on 16 vCPUs (Intel Xeon 6975P-C).", "RPBE states of a free atom in the DFT code (1 atoms): 9 s on 8 vCPUs (AMD EPYC).", "RPBE points that settle a minimum, and its search for lower states, in the DFT code (65 atoms): 5,205 s on 16 vCPUs (AMD EPYC).", "RPBE points that settle a saddle, and its search for lower states, in the DFT code, 2 runs (65 atoms): 2,266 to 8,992 s each on 16 vCPUs (AMD EPYC, Intel Xeon 6975P-C).", "RPBE points that settle a minimum, and its search for lower states, in the DFT code (65 atoms): 248 s on one H100."]}